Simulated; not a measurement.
{"formula": "La3YRh8", "space_group": "R3m", "property": "plasma frequency and Fermi velocity", "method": {"name": "r²SCAN", "program": "The DFT code and BoltzTraP2 26.3.1", "known_error": "In our tests on 28 metals, its plasma frequencies missed the measured ones by 13% in the median and were mostly too high, most of all in the magnets Fe and FeSn, at 1.7 and 2.6 times the measured."}, "notes": ["BoltzTraP2 interpolated the bands from 290 irreducible k-points. The sums over the Fermi surface are at 300 K, without spin–orbit coupling. The plasma frequency is Drude's, unscreened. All electrons are taken to have one mean free path λ, which isn't calculated. Correlations that make electrons heavier are left out."], "structure": {"cell": {"a": 5.384, "c": 26.407}, "sites": [["La", "3a", 0, 0, 0], ["La", "3a", 0, 0, 0.1247], ["La", "3a", 0, 0, 0.4997], ["Y", "3a", 0, 0, 0.6249], ["Rh", "3a", 0, 0, 0.3121], ["Rh", "3a", 0, 0, 0.8124], ["Rh", "9b", 0.1672, 0.8328, 0.3944], ["Rh", "9b", 0.1665, 0.8335, 0.8969]], "relaxed_in": "r²SCAN", "starting_structure": "a calculated one from the Alexandria database"}, "values": {"plasma_frequency_eV": 3.45, "rms_fermi_velocity_1e5_m_per_s": 4.38, "resistivity_times_mean_free_path_1e-16_ohm_m2": 18.6, "lowest_plasma_frequency_eV": 3.25, "highest_plasma_frequency_eV": 3.54, "resistivity_times_mean_free_path_along_best_axis_1e-16_ohm_m2": 17.7, "resistivity_times_mean_free_path_along_worst_axis_1e-16_ohm_m2": 20.9}, "ground_state": {"method": "r²SCAN", "program": "dft", "energy_above_hull_meV_per_atom": 14, "magnetic_order": "none"}, "notes_on_the_results": {"notes": ["The plasma frequency is 3.54 eV in the ab plane and 3.25 along c, with a root mean square of 3.45. On their own k-mesh, these sums have 0.44 states per eV and atom at the Fermi level.", "The resistivity times λ is 17.7 × 10⁻¹⁶ Ω m² in the ab plane and 20.9 along c, with a harmonic mean of 18.6."]}, "run_times": {"this_property": ["r²SCAN single point with band energies (12 atoms, 242 k-points, bands at 48 k-points): 33 s on 4 vCPUs (AMD EPYC).", "r²SCAN single point with band energies, 4 runs (12 atoms, 242 k-points): from 16 s (bands at 98 k-points) to 54 s (bands at 320 k-points) on 16 vCPUs (AMD EPYC), summing to 2.4 min.", "BoltzTraP2, band interpolation and Boltzmann transport, 3 runs (12 atoms): from 4 s (9 bands, 48 irreducible k-points) to 5 s (10 bands, 98 irreducible k-points) on 4 vCPUs (AMD EPYC), summing to 13 s.", "Together these used 41 vCPU-minutes."]}}